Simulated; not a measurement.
{"formula": "Cu7Ag", "space_group": "Fmmm", "property": "orbital make-up of the electronic states", "method": {"name": "r²SCAN, with Löwdin's projections of the states", "program": "our DFT code", "known_error": "In our tests on 61 crystals, our DFT code and VASP agreed within 0.05 eV on a centre and 1 point on a share nine times in ten, but another choice of orbitals often changes a share by 10 to 60% of itself, and typically moves a centre by 0.1 eV, or by 0.3 for an early metal's d and 0.7 for a metal's p."}, "notes": ["Our DFT code projects the states on free atoms' orbitals, made orthogonal by Löwdin's method, and our own script averages over energy, so counts and shares are approximate.", "A shell's centre is the mean energy of the middle 80% of its filled states, over all its element's atoms, and its marks are the means around their 10% and 90% points. Its count includes its share of the bonds, so a formally empty shell has one too.", "Energies are from the Fermi level, and states are counted down to −12 eV. A shell may have gaps between its marks, so its centre is a mean and needn't be a level. Weight in a distant band can pull a mark far out, and the centre too.", "Densities of states are of both spins, and are converged to about 5%, except beside narrow peaks and in dips. Those at the Fermi level are averaged over about 0.1 eV, so beside a steep edge they take in its tail."], "caution": "Some of these results are doubtful; see the notes after them.", "structure": {"cell": {"a": 5.172, "b": 7.283, "c": 10.367}, "sites": [["Cu", "4a", 0, 0, 0], ["Cu", "8i", 0, 0, 0.2437], ["Cu", "16j", 0.25, 0.25, 0.1302], ["Ag", "4b", 0, 0, 0.5]], "relaxed_in": "r²SCAN", "starting_structure": "a calculated one from the Open Quantum Materials Database"}, "values": {"filled_shells": {"Cu 3d": {"electrons_per_atom": 9.8, "centre_eV": -2.9, "lower_mark_eV": -4.4, "upper_mark_eV": -1.8}, "Ag 4d": {"electrons_per_atom": 9.8, "centre_eV": -5.52, "lower_mark_eV": -6.4, "upper_mark_eV": -2.9}}, "states_at_the_fermi_level_per_eV_per_atom": 0.29, "mean_states_per_eV_per_atom_in_ranges_from_the_fermi_level": {"−1.5 to 0 eV": 0.33, "−0.3 to 0 eV": 0.29, "0 to 0.3 eV": 0.28, "0 to 1.5 eV": 0.26}, "shares_at_the_fermi_level_percent": {"Cu 3d": 29, "Ag 4d": 2, "the rest": 68}, "states_at_the_fermi_level_per_eV_per_atom_of_its_element": {"Cu 3d": 0.096, "Ag 4d": 0.055}}, "ground_state": {"method": "r²SCAN", "program": "our DFT code", "energy_above_hull_meV_per_atom": 60, "magnetic_order": "none"}, "notes_on_the_results": {"notes": ["Within 1.5 eV of the Fermi level the density of states, per eV and atom and averaged over about 0.1 eV, is highest (0.51) at the lower end of that range. Within 1.5 eV of the Fermi level it is lowest (0.23) at the upper end of that range.", "The rest of the states lies in shells that aren't named, such as most elements' outer s, or in no orbital, as between the atoms. At the Fermi level it is so large that the named shells are a poor description. Most metals' empty p shells aren't projected on, so their neighbours' counts and shares take in part of that weight.", "The remaining notes are on the crystal's structure and ground state.", "Another structure of this formula, one from OQMD in space group Pmmm, lies 10 meV per atom below the crystal."]}, "run_times": {"this_property": ["Our DFT code, r²SCAN single point with density of states (8 atoms, 9×9×9 k-mesh, 17×17×17 k-mesh for the density of states): 31 s on 16 vCPUs (AMD EPYC)."]}}